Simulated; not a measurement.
{"formula": "La8AsSe3S4", "space_group": "R-3m", "property": "optical response and colour of a metal", "method": {"name": "r²SCAN+rVV10", "program": "dft", "known_error": "In our tests on 21 metals, its reflectance near 633 nm missed the measured one by 4 percentage points in the median, but by 19 to 28 in copper, TiN and AuAl₂, and in an earlier test by 38 in VN."}, "notes": ["The spectrum is that of independent particles, without local fields or spin–orbit coupling. The free electrons' damping isn't calculated, but taken as 0.1 eV. The transitions between bands are smeared by 0.1 eV, and their lifetimes, which would smooth peaks and dips, are left out.", "A reflectance is a flat surface's at normal incidence, and the colour is that of its mirror reflection in daylight. They and ε are means over polarisations. The film is free-standing and has that mean ε, and the sunlight is AM1.5G. The sphere is far smaller than the wavelength, and a value for a range is a mean over photon energy. The dip is the lowest clear local minimum from 390 to 750 nm, and its place is only rough.", "r²SCAN+rVV10 misplaces the f levels of La, so the transitions from or to them are unreliable.", "The lowest plasmon is taken as the first energy at which ε₁ rises through zero with an ε₂ under 2, or under 5 if that zero is sharp. The strongest peak of energy loss can lie far higher."], "values": {"unscreened_plasma_energy_of_free_electrons_eV": 3.43, "least_unscreened_plasma_energy_over_polarisations_eV": 2.98, "polarisation_of_plasmon_and_onset": "across c", "lowest_plasmon_eV": 2.04, "interband_onset_eV": null, "width_of_clear_window_above_plasmon_eV": 0.0, "reflectance_percent": {"450 nm": 20, "550 nm": 11, "633 nm": 33, "650 nm": 42}, "permittivity_at_633_nm": {"ε1": -0.89, "ε2": 1.9}, "dip_in_reflectance": {"wavelength_nm": 560, "reflectance_percent": 11}, "interband_ε2": {"0.5 eV": 77, "0.75 eV": 21, "1 eV": 8.0, "1.25 eV": 3.9, "1.5 eV": 2.4, "2 eV": 1.7, "3 eV": 3.8, "5 eV": 5.3}, "plasmonic_quality_−ε1/ε2_at_633_nm": 0.47, "colour_CIELAB": {"L*": 46, "a*": 22, "b*": -10, "C*": 24}, "sunlight_absorbed_by_an_opaque_piece_percent": 46, "daylight_through_a_10_nm_film_percent": 78, "width_of_hyperbolic_range_eV": 0.0, "absorption_of_a_small_sphere_in_water_um2_per_um3": {"400 to 700 nm": 26, "700 to 1350 nm": 22}, "mean_interband_ε2_from_800_to_2500_nm": 17}, "structure": {"cell": {"a": 8.458, "c": 20.783}, "sites": [["La", "6c", 0, 0, 0.2439], ["La", "18h", 0.1642, 0.8358, 0.0879], ["As", "3a", 0, 0, 0], ["Se", "9e", 0.5, 0, 0], ["S", "3b", 0, 0, 0.5], ["S", "9d", 0.5, 0, 0.5]], "relaxed_in": "r²SCAN+rVV10", "starting_structure": "a calculated one from the Alexandria database"}, "ground_state": {"method": "r²SCAN+rVV10", "program": "dft", "energy_above_hull_meV_per_atom": 5, "magnetic_order": "none"}, "notes_on_the_results": {"notes": ["The free electrons' plasma energy is 3.43 eV (3.6 across c and 3.0 along c). The plasmon is given for light polarised across c, where the crystal conducts best. With the transitions between bands, the lowest plasmon lies at 2.04 eV, where that polarisation's ε₁ rises through zero and ε₂, with the free electrons' part, is 1.7. By axis, the lowest plasmons are: 2.04 eV across c and none under 8 eV (a zero at 0.37 eV is too damped) along c.", "Up to 8 eV, the mean ε₂ of the transitions between bands has local peaks of 4.2 at 2.8 eV and 8.2 at 6.7 eV. For light polarised across c, the ε₂ of the transitions between bands is already over 1 at 0.3 eV, the lowest energy that is looked at, so no onset is given. It is over 1 at the plasmon, so no clear window, in which it would stay under 1, opens there.", "At 633 nm, depending on the polarisation, it reflects 32% across c and 35% along c, a contrast of 2 points by the unrounded values.", "Between 0.5 and 5 eV, a small sphere of it in water absorbs with its most prominent peak at 1.74 eV, where its cross-section for each volume is 81 μm² per μm³ and ε is −3.2 + 2.1i for the polarisation that absorbs most. The sphere's plasmon needs ε₁ near −3.5 and a small ε₂.", "From 0.37 eV to 0.49 eV, ε₁ is negative for one polarisation and positive for another. But to count as hyperbolic it has to be larger in size than ε₂ in both, and no such range is 0.05 eV wide. Within that stretch it comes nearest at 0.44 eV, where ε is −121 + 88i across c and 22 + 102i along c."]}, "run_times": {"this_property": ["r²SCAN+rVV10 single point with independent-particle optics (16 atoms, 5×5×5 k-mesh, 302 bands, k·p interpolation between the k-points): 70 s on 16 vCPUs (AMD EPYC)."]}}